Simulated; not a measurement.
{"formula": "MgCd3Te4", "space_group": "I-42m", "property": "spin–orbit splittings at the band edges", "method": {"name": "r²SCAN with spin–orbit coupling", "program": "dft", "known_error": "In our tests on 11 semiconductors with no atom heavier than tellurium, r²SCAN's split-off energies were typically 5% under the measured ones (in Carrier and Wei, arXiv:cond-mat/0403409), while its gaps are usually too narrow, and its spin splittings have had only one test against measurement (Sakano et al., arXiv:1205.3005)."}, "notes": ["The bands, and so the gap, were made self-consistent with spin–orbit coupling, with no atom moved.", "The remaining notes are on the crystal's structure and ground state.", "The gap in r²SCAN+rVV10 is typically 20 to 30% too narrow, by our tests.", "With spin–orbit coupling a gap in r²SCAN+rVV10 is usually too narrow, so it needn't be nearer the real one than the gap without."], "values": {"r²SCAN_gap_without_the_coupling_eV": 1.69, "r²SCAN_gap_with_the_coupling_eV": 1.43, "valence_top_at": "Γ", "conduction_bottom_at": "Γ", "valence_split_off_energy_eV": 0.83, "valence_spin_splitting_meV": 0, "valence_spin_splitting_coefficient_α_eV_Å": "under 0.05", "conduction_spin_splitting_meV": 0, "conduction_spin_splitting_coefficient_α_eV_Å": "under 0.05"}, "structure": {"cell": {"a": 6.497, "c": 12.993}, "sites": [["Mg", "2a", 0, 0, 0], ["Cd", "2b", 0, 0, 0.5], ["Cd", "4d", 0, 0.5, 0.25], ["Te", "8i", 0.2472, 0.2472, 0.1237]], "relaxed_in": "r²SCAN+rVV10", "starting_structure": "a calculated one from the Alexandria database"}, "ground_state": {"method": "r²SCAN+rVV10", "program": "dft", "energy_above_hull_meV_per_atom": 2, "magnetic_order": "none"}, "notes_on_the_results": {"notes": ["Without the coupling, the valence edge at Γ has three levels within 7.4 meV. With it, the second pair of levels there lies 4.8 meV lower than the first, and the third 830 meV lower. That fits one threefold level which the crystal field has split, with a split-off energy of 828 meV, though the levels' orbitals weren't examined.", "Without the coupling, the conduction edge isn't a threefold level that lies clear of the other bands, so it gets no split-off energy.", "Spins at the valence edge: the band's two branches lie within 1 meV of each other. Near Γ they have no splitting that is linear in k, or one with a coefficient under 0.05 eV Å.", "Spins at the conduction edge: the band's two branches lie within 1 meV of each other. Near Γ they have no splitting that is linear in k, or one with a coefficient under 0.05 eV Å."]}, "run_times": {"this_property": ["r²SCAN single point, 2 runs (8 atoms): 9 s (32 k-points) and 12 s (147 k-points) on 4 vCPUs (AMD EPYC).", "r²SCAN single point with band energies, 2 runs (8 atoms, 32 k-points): 8 s (bands at 10 k-points) and 14 s (bands at 39 k-points) on 4 vCPUs (AMD EPYC).", "r²SCAN+SOC single point with band energies (8 atoms, 32 k-points, with a search for the band edges over many further k-points): 32 s on 16 vCPUs (AMD EPYC).", "Together these used 11 vCPU-minutes."]}}